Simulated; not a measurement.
{"material": "amorphous Zr₆₀La₄₀ oxynitride with 30% N", "nominal_atomic_percent": {"La": 15.59, "N": 18.31, "O": 42.71, "Zr": 23.39}, "how_its_cells_were_made": "The learned potential PET-MAD-S 1.6 cooled 6 melts of about 100 atoms (starting temperature 3900 to 4300 K) at 85 to 95 K/ps, with its pressure corrected to DFT's, to 45% of their starting temperature, and then to 300 K in a few ps. VASP, in r²SCAN+rVV10 without spin, then relaxed each glass's atoms and volume at 0 K. Springs kept the hot anions from pairing. So fast a quench leaves more disorder than a real glass has, and the composition may really crystallise or unmix.", "cell": "Number 6 of 6. One cell's values scatter about the glass's.", "atoms_in_the_cell": {"La": 16, "N": 18, "O": 43, "Zr": 23}, "structure": {"method": "A learned potential's quench, last relaxed in r²SCAN+rVV10 by our DFT code.", "cubic_cell_side_angstrom": 11.471, "positions_angstrom": {"La": [[4.77, 6.47, 1.34], [9.85, 2.32, 0.5], [7.63, 9.1, 1.55], [9.69, 3.91, 8.83], [1.03, 2.46, 6.85], [1.25, 4.54, 0.43], [2.2, 4.94, 3.96], [0.57, 10.49, 5.29], [11.39, 8.22, 10.75], [6.6, 3.87, 10.95], [2.37, 9.01, 2.49], [7.76, 1.08, 2.94], [4.04, 1.85, 1.04], [4.03, 1.14, 5.34], [4.75, 4.47, 7.09], [10.13, 0.07, 8.45]], "N": [[4.2, 3.77, 4.99], [0.47, 10.45, 9.81], [3.3, 7.14, 4.42], [10.2, 5.55, 4.29], [8.91, 11.19, 0.56], [4.99, 8.03, 6.43], [3.24, 8.26, 0.16], [6.1, 5.8, 3.73], [7.66, 4.91, 6.55], [0.06, 9.08, 1.41], [10.16, 1.39, 3.11], [7.78, 3.28, 4.31], [10.33, 6.43, 7.82], [5.39, 1.45, 3.34], [4.01, 9.06, 9.1], [0.35, 8.13, 4.4], [5.24, 8.62, 2.58], [8.53, 7.54, 5.56]], "O": [[7.73, 5.47, 9.27], [0.52, 4.09, 8.46], [2.53, 2.73, 2.58], [3.13, 0.11, 9.84], [8.86, 7.64, 11.13], [5.36, 2.01, 10.42], [9.59, 2.3, 7.01], [0.94, 11.07, 3.06], [1.24, 6.04, 6.19], [5.14, 3.95, 1.53], [3.15, 6.06, 7.9], [5.02, 6.14, 10.28], [0.42, 3.26, 4.66], [7.08, 10.37, 3.7], [1.45, 6.21, 10.26], [11.04, 6.44, 1.26], [2.6, 5.71, 1.85], [6.02, 11.1, 0.9], [8.87, 4.19, 2.05], [9.9, 10.38, 6.3], [1.52, 8.09, 8.6], [0.81, 0.23, 7.48], [6.06, 2.32, 7.33], [2.22, 9.51, 6.53], [3.51, 10.88, 1.31], [6.07, 8.62, 11.29], [8.32, 2.01, 9.88], [11.46, 3.49, 2.08], [4.41, 11.19, 7.3], [11.12, 1.8, 9.76], [3.39, 2.44, 7.66], [7.1, 10.34, 6.52], [8.64, 7.11, 2.56], [2.29, 2.55, 11.06], [3.62, 10.53, 4.13], [9.99, 4.5, 11.03], [7.37, 2.11, 0.87], [1.76, 1.14, 5.02], [9.6, 9.7, 3.28], [7.19, 8.14, 8.49], [6.08, 11.05, 9.47], [7.08, 5.91, 0.52], [0.38, 0.93, 0.93]], "Zr": [[5.65, 9.52, 7.71], [3.32, 7.27, 9.81], [10.66, 10.87, 1.86], [8.4, 9.62, 5.23], [0.94, 1.7, 3.16], [4.42, 9.88, 11.1], [8.04, 5.7, 4.39], [7.24, 0.55, 10.95], [10.1, 3.5, 3.62], [4.67, 1.18, 8.68], [5.08, 10.69, 2.85], [7.0, 7.16, 10.28], [0.92, 5.99, 8.24], [1.21, 0.87, 10.59], [2.11, 10.12, 8.5], [10.86, 6.82, 5.65], [5.63, 3.65, 3.52], [10.62, 7.82, 2.79], [5.25, 7.59, 4.4], [7.77, 2.91, 6.33], [8.27, 6.67, 7.48], [2.93, 7.64, 6.38], [9.14, 5.82, 0.92]]}}, "density": {"method": "The volume that VASP's r²SCAN+rVV10 gave after the learned potential's quench.", "known_error": "It was 4% from the measured density (root mean square) in 45 oxide glasses and dense films.", "g_per_cm3": 5.79}, "thermal_conductivity": {"method": "Calculated by the harmonic theory of Allen and Feldman, in r²SCAN+rVV10 without spin, by our plane-wave PAW DFT code. That relaxed the cell's atoms again at its volume, to 0.003 eV/Å, and found its force constants by perturbation theory, at 500 eV and Γ. They were interpolated to 4×4×4 wavevectors, with the long-ranged forces of the Born charges. A mode's diffusivity sums its couplings to the others by the heat flux, and we gave that sum's delta function a Gaussian's standard deviation of 0.98 meV, which is four spacings of the lower half of the modes. The modes have Bose–Einstein statistics, and the structure is frozen at every temperature. Anharmonicity, the long free paths of sound waves, any electrons' heat and a film's interfaces are left out.", "known_error": "It usually reads low, and it failed its check on films. For about 55 bulk oxide glasses at room temperature, it gave a median 0.8 of the measured value, and 0.65 to 1.1 for eight in ten. About a quarter of those were measured as diffusivities, which we multiplied by our own heat capacities. For 19 oxide and nitride films the median was 0.8 too, but that range was 0.5 to 1.6, and it predicted the changes between one laboratory's films no better than assuming none. In–Zn and In–Ga–Zn oxides read 0.45 to 0.75, and no oxide of Hf or Zr could be checked. Other temperatures are nearly unchecked, and the cold values can be much lower still, as Si₃N₄'s was at 100 K.", "at_300_k_w_per_m_k": 0.77, "along_x_y_and_z_at_300_k_w_per_m_k": [0.751, 0.761, 0.799], "by_temperature_w_per_m_k": {"100 K": 0.407, "150 K": 0.554, "200 K": 0.655, "250 K": 0.724, "300 K": 0.77, "400 K": 0.826, "500 K": 0.856, "600 K": 0.874}}, "dielectric_response": {"method": "Perturbation theory in r²SCAN+rVV10 by our DFT code, on a shifted 2×2×2 mesh, with the ions' part from the harmonic modes at Γ. One soft mode can dominate that part in a cell.", "known_error": "These weren't themselves checked against measurements. In 356 oxide cells both constants were a median 2% above those of a method in VASP, whose static constant erred by about 25% against measured oxides. That one was 1.6 to 1.8 times too high for five of nine films with much La or Zr, and only 0.4 to 0.6 of the four highest measured constants, those of Nb₂O₅, SrTa₂O₆, LaLuO₃ and a bismuth borate.", "electronic_dielectric_constant": 5.36, "static_dielectric_constant": 27.5, "mean_born_charges_e": {"La": 4.21, "N": -3.29, "O": -2.73, "Zr": 4.76}}, "run_times": ["r²SCAN+rVV10 relaxation, perturbation theory with a field and Allen–Feldman sums in our DFT code (100 atoms): 648 s on 16 vCPUs (AMD EPYC)."]}